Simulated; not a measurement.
{"formula": "Rb2Bi2S3F2", "space_group": "C2/m", "property": "refractive index and optical absorption", "method": {"name": "r²SCAN with spin–orbit coupling, by independent particles, with the shift that would give HSE06's gap without the coupling, and without excitons, local fields or phonons", "program": "dft", "known_error": "In our tests it missed 15 measured gaps of compounds of Tl, Pb or Bi by 0.4 eV on average, mostly too low, and eight refractive indices were 4% too high."}, "notes": ["Each transition is smeared by 0.1 eV, which limits how well an onset is placed.", "The remaining notes are on the crystal's structure and ground state.", "Without spin–orbit coupling, the gap in r²SCAN+rVV10 of a compound of Pb, Bi or Po can be far wider than the real one, as it is in PbTe and Bi₂Te₃.", "With spin–orbit coupling a gap in r²SCAN+rVV10 is usually too narrow, so it needn't be nearer the real one than the gap without."], "caution": "Some of these results are doubtful; see the notes after them.", "values": {"refractive_index_at_long_wavelengths": 2.79, "electronic_permittivity": 7.96, "refractive_index_at_589_nm": 3.45, "refractive_index_at_589_nm_by_polarisation": {"at 13° from c": 2.39, "at 21° from a": 3.69, "along b": 4.28}, "birefringence_at_long_wavelengths": 0.962, "birefringence_at_589_nm": 1.887, "abbe_number": null, "onset_of_direct_absorption_at_1_per_μm_eV": 1.42, "onset_above_band_gap_eV": 0.03, "onset_of_direct_absorption_at_10_per_μm_eV": 2.15, "direct_absorption_at_589_nm_per_μm": 7.9, "efficiency_of_an_ideal_solar_cell_0.5_μm_thick_by_direct_absorption_percent": 31.6}, "structure": {"cell": {"a": 13.872, "b": 4.01, "c": 9.614, "beta": 123.61}, "sites": [["Rb", "4i", 0.0872, 0, 0.4032], ["Bi", "4i", 0.3265, 0, 0.9052], ["S", "2a", 0, 0, 0], ["S", "4i", 0.3391, 0, 0.2221], ["F", "4i", 0.3113, 0, 0.6628]], "relaxed_in": "r²SCAN+rVV10", "starting_structure": "a calculated one, made by putting other elements into a structure from the Materials Project or the Crystallography Open Database and relaxing it with the learned potential PET-OMat"}, "ground_state": {"method": "r²SCAN+rVV10", "program": "dft", "energy_above_hull_meV_per_atom": 0, "magnetic_order": "none"}, "notes_on_the_results": {"notes": ["Every transition is moved up by 0.29 eV, which without the coupling would make the least direct gap 2.13 eV, as in HSE06. The coupling narrows r²SCAN's least direct gap by 0.71 eV, to 1.13 eV, which the shift makes 1.42 eV. It narrows r²SCAN's band gap by 0.74 eV, and the same change turns the 2.13 eV in HSE06 into 1.39 eV.", "The absorption at 589 nm is rough: near that height above the edge, a sum on this k-mesh without the coupling is up to 40% off the converged absorption.", "Some polarisation reaches 1 per μm at 1.42 eV, and at 2.27 eV all of them do, a spread of 0.85 eV. The first polarisation lies at 11° from a and the last at 15° from c, 82° apart.", "Up to 8 eV, the mean ε₂, smoothed by 0.1 eV, has peaks of 11 at 2.6 eV, 9.5 at 3.2 eV and 9.1 at 4.2 eV.", "Light of 589 nm lies above the direct gap, so the index there is the real part of a complex one, which we haven't tested and which can change fast with the wavelength. The mean index rises by 0.3739 from 656 to 486 nm, for an Abbe number of 6.6, which doesn't count, since the crystal absorbs at or near those wavelengths.", "The mean indices, the absorption, its onsets and the efficiency are from n and k averaged over the three principal polarisations, whose permittivities are the eigenvalues of the complex tensor. The electronic permittivity is the mean of those eigenvalues in the static limit, and so needn't be the mean index squared. At 589 nm the three polarisations have indices of 2.39, 3.69 and 4.28, and coefficients 4πk/λ of 0.81, 7.5 and 15 per μm. The onsets that are given for single polarisations are for linear ones, which needn't be these. Where the polarisations differ much, a real film or powder can be far from their mean, depending on its grains' size and orientation.", "Sunlight (AM1.5G) offers 33.4 mA/cm² above the band gap of 1.39 eV, of which a film 500 nm thick on a mirror, with no reflection at its front, absorbs 31.5. With only the radiative loss of a perfect absorber with that gap, a film's efficiency would be 31.6%.", "Without the coupling, by the same functional and shift, absorption would reach 1 per μm at 2.16 eV, which is 0.03 eV above its band gap of 2.13 eV; the spread between polarisations would be 1.09 eV; the index at 589 nm would be 3.05; a film's efficiency would be 18.6%."]}, "run_times": {"this_property": ["r²SCAN single point, 2 runs (9 atoms): 7 s (48 k-points) and 16 s (200 k-points) on 4 vCPUs (Intel Xeon).", "r²SCAN single point with band energies, 2 runs (9 atoms, 48 k-points): 9 s (bands at 10 k-points) and 23 s (bands at 89 k-points) on 4 vCPUs (Intel Xeon).", "HSE06 single point with band energies (9 atoms, 54 k-points, bands at 5 k-points): 14 s on 16 vCPUs (Intel Xeon).", "r²SCAN+SOC single point with band energies (9 atoms, 48 k-points, with a search for the band edges over many further k-points): 6 s on 16 vCPUs (AMD EPYC).", "r²SCAN+SOC single point with independent-particle optics (9 atoms, 81 k-points, 2,187-point k-mesh for the optics, 164 bands): 9.3 min on 16 vCPUs (Intel Xeon).", "r²SCAN single point with independent-particle optics (9 atoms, 81 k-points, 2,187-point k-mesh for the optics, 82 bands): 33 s on 16 vCPUs (AMD EPYC).", "r²SCAN single point with independent-particle optics (9 atoms, 81 k-points, 82 bands, k·p interpolation between the k-points): 53 s on 4 vCPUs (Intel Xeon).", "Together these used 2.8 vCPU-hours."]}}